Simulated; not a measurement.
{"formula": "WO(PO4)", "space_group": "C2/c", "property": "electric field gradients and quadrupole couplings", "method": {"name": "r²SCAN+U (U = 3 eV on W)", "program": "dft", "known_error": "In our tests on 74 crystals, none a known magnet or with a U, 83 quadrupole couplings lay typically 10% from the measured ones, but small ones can be far off, and in four salts with nearly degenerate d orbitals Fe's Mössbauer splittings were mostly 1.6 to 3 times too large."}, "notes": ["The gradients are for atoms at rest. Vzz is the tensor's principal value of largest size. A coupling is the size of eQVzz/h, for the isotope's tabulated quadrupole moment Q (Stone, IAEA, INDC(NDS)-0833, 2021). A site's number counts its element's sites in the structure's order.", "Spin–orbit coupling is left out, which can move the gradients at and beside W. In our tests it moved some heavy elements' by next to nothing, and Bi's in Bi₂Se₃ by over half.", "We haven't compared a gradient at W with measurement, so the known error doesn't cover it.", "The gradients are those of the magnetic state, whose order, uneven filling of the orbitals or slight distortion can give a site a gradient or an asymmetry that the structure's symmetry forbids. Where it makes a site's atoms differ, the largest is given. An NQR line leaves out the hyperfine field of that order, which would split it.", "The remaining notes are on the crystal's structure and ground state.", "The gap in r²SCAN+U may be too narrow, but a U on Mo or W can also open a gap in a crystal that is really a metal.", "The magnetic orders were compared without spin–orbit coupling, which is strong on W, and can change which is lowest.", "r²SCAN+U can choose the wrong magnetic order, or give one to a crystal that really has none.", "A U can give moments to a compound with one d electron that really has none, as it does the metal SrVO₃, and VO₂, whose ions really pair."], "caution": "Some of these results are doubtful; see the notes after them.", "structure": {"cell": {"a": 7.432, "b": 7.314, "c": 7.338, "beta": 120}, "sites": [["W", "4a", 0, 0, 0], ["P", "4e", 0, 0.3824, 0.25], ["O", "4e", 0, 0.9372, 0.25], ["O", "8f", 0.0069, 0.2605, 0.4236], ["O", "8f", 0.1898, 0.4921, 0.8417]], "relaxed_in": "r²SCAN+U (U = 3 eV on W)", "starting_structure": "a calculated one from the Materials Project"}, "values": {"sites": {"W": {"Vzz_1e21_V_per_m2": 7.39, "asymmetry": 0.81}, "P": {"Vzz_1e21_V_per_m2": 1.59, "asymmetry": 0.99}, "O1": {"Vzz_1e21_V_per_m2": 1.94, "asymmetry": 0.72, "Vzz_axis": "along c", "isotope": "17O", "quadrupole_coupling_size_MHz": 1.2, "highest_NQR_line_MHz": 0.334}, "O2": {"Vzz_1e21_V_per_m2": 10.6, "asymmetry": 0.34, "Vzz_axis": "towards a neighbouring P", "isotope": "17O", "quadrupole_coupling_size_MHz": 6.55, "highest_NQR_line_MHz": 1.92}, "O3": {"Vzz_1e21_V_per_m2": 10.6, "asymmetry": 0.05, "Vzz_axis": "towards a neighbouring P", "isotope": "17O", "quadrupole_coupling_size_MHz": 6.59, "highest_NQR_line_MHz": 1.97}}}, "ground_state": {"method": "r²SCAN+U", "program": "dft", "energy_above_hull_meV_per_atom": 15, "magnetic_order": "antiferromagnetic"}, "notes_on_the_results": {"notes": ["By Löwdin's projections, O1's p orbital along the axis of Vzz holds 1.60 electrons, and the two across it 1.64 each on average; O2's p orbital along the axis of Vzz holds 1.53 electrons, and the two across it 1.78 each on average; O3's p orbital along the axis of Vzz holds 1.53 electrons, and the two across it 1.77 each on average. These counts move charge from anions to cations, so they compare only between sites with like neighbours, and to about 0.03 electron. In our tests such counts followed large changes of a gradient, but not always those of about 10%.", "Where the asymmetry is near 1, Vzz's sign and axis say little.", "The remaining notes are on the crystal's structure and ground state.", "The crystal's relaxation began in space group P-1 with 14 atoms in the primitive cell, and ended within 0.03 Å of the higher symmetry of space group C2/c.", "The crystal lies 15 meV per atom above another structure of this formula, one from the Materials Project in space group P2_12_12_1.", "The electrons with a U may settle in several states, and this is the lowest that a search found in this cell."]}, "run_times": {"this_property": ["r²SCAN+U single point with electric field gradients (28 atoms, 5×5×5 k-mesh, spin-polarised): 23 s on 16 vCPUs (AMD EPYC).", "r²SCAN+U single point (28 atoms, 5×5×5 k-mesh, spin-polarised): 32 s on 16 vCPUs (AMD EPYC).", "Together these used 15 vCPU-minutes."]}}